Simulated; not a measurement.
{"formula": "In2Te2Se", "space_group": "Cc", "property": "Raman spectrum", "method": {"name": "harmonic modes at Γ, from force constants by displacements in r²SCAN+rVV10, and Born charges and Raman tensors by perturbation theory in r²SCAN, with Placzek's formula for a powder's areas at 532 nm and 300 K, off resonance", "program": "The DFT code, with our own scripts for the modes, their symmetries and their areas", "known_error": "In our tests on 40 insulators, half of 110 measured Raman lines were met within 1.4%, and nine in ten within 7%; the line of largest area was the one that is measured strongest in 8 of 10 crystals (whose spectra we took from memory), and no efficiency was set against a measured one."}, "notes": ["Strongest means of largest area. Widths aren't calculated, and a narrow line may stand taller.", "Only a few kinds of bond are examined in naming a mode's motion, so it may also stretch others.", "Stability away from Γ wasn't calculated.", "The values leave out spin–orbit coupling.", "The remaining notes are on the crystal's structure and ground state.", "The gap in r²SCAN+rVV10 is typically 20 to 30% too narrow, by our tests.", "With spin–orbit coupling a gap in r²SCAN+rVV10 is usually too narrow, so it needn't be nearer the real one than the gap without."], "caution": "Some of these results are doubtful; see the notes after them.", "values": {"lines_allowed_by_symmetry": 27, "strongest_line_cm-1": 115, "strongest_line_percent_of_area": 47, "strongest_line_efficiency_1e-9_per_cm_per_sr": 13000, "total_efficiency_1e-9_per_cm_per_sr": 28000, "lines": [{"frequency_cm-1": 32, "symmetry": "A′", "area_percent_of_strongest": null, "kinetic_energy_and_motion": "In 39%, Te 35%, Se 26%"}, {"frequency_cm-1": 32, "symmetry": "A″", "area_percent_of_strongest": null, "kinetic_energy_and_motion": "In 47%, Te 33%, Se 20%"}, {"frequency_cm-1": 41, "symmetry": "A″", "area_percent_of_strongest": null, "kinetic_energy_and_motion": "Se 59%, Te 22%, In 19%"}, {"frequency_cm-1": 51, "symmetry": "A′", "area_percent_of_strongest": 9, "kinetic_energy_and_motion": "In 49%, Te 45%"}, {"frequency_cm-1": 54, "symmetry": "A″", "area_percent_of_strongest": 2, "kinetic_energy_and_motion": "Te 51%, In 46%"}, {"frequency_cm-1": 56, "symmetry": "A′", "area_percent_of_strongest": 20, "kinetic_energy_and_motion": "Se 58%, In 26%, Te 16%"}, {"frequency_cm-1": 63, "symmetry": "A′", "area_percent_of_strongest": 23, "kinetic_energy_and_motion": "In 41%, Te 41%, Se 19%"}, {"frequency_cm-1": 66, "symmetry": "A″", "area_percent_of_strongest": 4, "kinetic_energy_and_motion": "In 42%, Te 32%, Se 27%"}, {"frequency_cm-1": 74, "symmetry": "A″", "area_percent_of_strongest": "<1", "kinetic_energy_and_motion": "In 41%, Se 31%, Te 28%"}, {"frequency_cm-1": 77, "symmetry": "A′", "area_percent_of_strongest": 16, "kinetic_energy_and_motion": "In 47%, Te 41%"}, {"frequency_cm-1": 83, "symmetry": "A″", "area_percent_of_strongest": 8, "kinetic_energy_and_motion": "Te 57%, In 37%"}, {"frequency_cm-1": 115, "symmetry": "A′", "area_percent_of_strongest": 100, "kinetic_energy_and_motion": "Te 58%, Se 25%, In 17%"}, {"frequency_cm-1": 132, "symmetry": "A″", "area_percent_of_strongest": "<1", "kinetic_energy_and_motion": "Te 73%, In 17%"}, {"frequency_cm-1": 134, "symmetry": "A′", "area_percent_of_strongest": 2, "kinetic_energy_and_motion": "Te 72%, In 17%"}, {"frequency_cm-1": 137, "symmetry": "A″", "area_percent_of_strongest": "<1", "kinetic_energy_and_motion": "Te 66%, Se 17%, In 17%"}, {"frequency_cm-1": 145, "symmetry": "A′", "area_percent_of_strongest": 1, "kinetic_energy_and_motion": "Te 57%, In 41%"}, {"frequency_cm-1": 149, "symmetry": "A″", "area_percent_of_strongest": "<1", "kinetic_energy_and_motion": "Te 51%, In 47%"}, {"frequency_cm-1": 152, "symmetry": "A′", "area_percent_of_strongest": 1, "kinetic_energy_and_motion": "Te 50%, In 49%"}, {"frequency_cm-1": 156, "symmetry": "A′", "area_percent_of_strongest": 4, "kinetic_energy_and_motion": "Te 49%, In 49%"}, {"frequency_cm-1": 157, "symmetry": "A″", "area_percent_of_strongest": 1, "kinetic_energy_and_motion": "In 54%, Te 46%"}, {"frequency_cm-1": 158, "symmetry": "A″", "area_percent_of_strongest": 2, "kinetic_energy_and_motion": "In 52%, Te 47%"}, {"frequency_cm-1": 164, "symmetry": "A″", "area_percent_of_strongest": "<1", "kinetic_energy_and_motion": "In 56%, Te 43%"}, {"frequency_cm-1": 166, "symmetry": "A′", "area_percent_of_strongest": 1, "kinetic_energy_and_motion": "In 57%, Te 42%"}, {"frequency_cm-1": 217, "symmetry": "A″", "area_percent_of_strongest": 1, "kinetic_energy_and_motion": "Se 58%, In 40%; stretches In–Se"}, {"frequency_cm-1": 219, "symmetry": "A′", "area_percent_of_strongest": 4, "kinetic_energy_and_motion": "Se 60%, In 39%; stretches In–Se"}, {"frequency_cm-1": 222, "symmetry": "A″", "area_percent_of_strongest": 2, "kinetic_energy_and_motion": "Se 52%, In 45%; stretches In–Se"}, {"frequency_cm-1": 223, "symmetry": "A′", "area_percent_of_strongest": 6, "kinetic_energy_and_motion": "Se 49%, In 49%; stretches In–Se"}], "optical_modes_by_where_symmetry_allows_them": {"Raman and infrared": "13A′ + 14A″"}, "mean_electronic_permittivity": 8.08}, "structure": {"cell": {"a": 7.445, "b": 12.829, "c": 7.536, "beta": 109.44}, "sites": [["In", "4a", 0, 0.0895, 0], ["In", "4a", 0.046, 0.2575, 0.5094], ["Te", "4a", 0.1494, 0.2773, 0.9034], ["Te", "4a", 0.1939, 0.076, 0.3937], ["Se", "4a", 0.1397, 0.4185, 0.3629]], "relaxed_in": "r²SCAN+rVV10", "starting_structure": "a calculated one, made by putting other elements into a structure from the Materials Project or the Crystallography Open Database and relaxing it with the learned potential PET-OMat"}, "ground_state": {"method": "r²SCAN+rVV10", "program": "dft", "energy_above_hull_meV_per_atom": 11, "magnetic_order": "none"}, "notes_on_the_results": {"notes": ["Its lines under 50 cm⁻¹ aren't counted among the strongest, in the shares or in the efficiencies. They lie close to the laser's own line, and their areas go nearly as the inverse square of an unsure frequency. As calculated, and in percent of the strongest line above 50 cm⁻¹, those areas are 21 at 32, 2 at 32 and 2 at 41 cm⁻¹.", "In the vibration at 115 cm⁻¹, with the largest move of an atom taken as 0.1 Å, the first-order changes of length include +0.02 Å for In–Se (2.54 to 2.55 Å long) and +0.03 to +0.09 Å for In–Te (2.82 to 2.85 Å long, and changing most at 2.85).", "For the three strongest lines above 50 cm⁻¹, the sites with at least 15% of the kinetic energy are: Te2 (32%), Se (25%) and Te1 (25%) in the A′ line at 115 cm⁻¹; Te1 (33%), In1 (31%) and Se (19%) in the A′ line at 63 cm⁻¹; Se (58%), In2 (19%) and Te2 (15%) in the A′ line at 56 cm⁻¹. An element's sites are numbered in the structure's order.", "With a least direct gap of only 1.30 eV in r²SCAN+rVV10, the Raman strengths are rough, and in our test a gap of 1.2 eV gave ZnO the wrong strongest line. They grow fast as a gap narrows, so any error in the gap shows in them, and a laser of 2.33 eV that is near the real gap, or above it, gives other strengths, by resonance.", "Polar modes are given at their transverse frequencies, with only the Raman area that is scattered within about 15 cm⁻¹ of those. Their longitudinal and oblique waves scatter at other frequencies, up to 236 cm⁻¹, and are left out of the lines, the total and the shares."]}, "run_times": {"this_property": ["r²SCAN+rVV10 finite-difference Γ-point phonons with their ground state (10 atoms, 84 k-points): 3.0 min on 16 vCPUs (AMD EPYC).", "r²SCAN DFPT permittivity and Born charges with their ground state (10 atoms, 84 k-points, 288-point k-mesh for the density and further k-points of its own for the field's response): 2.4 min on 16 vCPUs (AMD EPYC).", "r²SCAN DFPT Raman tensors and χ⁽²⁾ with their ground state (10 atoms, 3×3×3 k-mesh, 7×7×7 k-mesh for the density and further k-points of its own for the field's response): 17 min on 16 vCPUs (AMD EPYC).", "Together these used 6.0 vCPU-hours."]}}